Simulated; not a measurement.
{"formula": "CaSe", "space_group": "Fm-3m", "property": "the elastic constants, and the bulk, shear and Young's moduli", "method": {"name": "small strains, starting from the crystal as relaxed in r²SCAN+D4", "program": "our DFT code", "run_in": "r²SCAN+D4", "as_run": ["Our DFT code strained the relaxed crystal, in r²SCAN+D4."], "in_general": "The cell is strained slightly along each independent direction, its atoms are relaxed, and the elastic constants are read from the stresses, in the ground state's own method and magnetic order. The moduli are Hill's means for a dense polycrystal at 0 K. They say how a perfect crystal gives at first, and nothing of when it yields or breaks. Our DFT code, VASP or ABINIT gives the forces and stresses, and our own scripts fit the constants to them. Outside our DFT code they also relax the atoms, and they correct VASP's stress for its cutoff."}, "notes": ["Our DFT code strained the relaxed crystal, in r²SCAN+D4."], "structure": {"cell": {"a": 5.917}, "sites": [["Ca", "4a", 0, 0, 0], ["Se", "4b", 0.5, 0.5, 0.5]], "relaxed_in": "r²SCAN+D4", "starting_structure": "a measured one from the Crystallography Open Database"}, "values": {"bulk_modulus_in_GPa": 53, "shear_modulus_in_GPa": 37, "Young's_modulus_in_GPa": 90}, "notes_on_the_results": {"notes": ["Elastic constants in GPa (atoms relaxed under strains of about 1%): C₁₁ = 120, C₁₂ = 19.5, C₄₄ = 29.9.", "A polycrystal, by Hill's mean: bulk modulus 53.1 GPa, shear modulus 36.9 GPa, Young's modulus 89.9 GPa, Poisson's ratio 0.22.", "A scan of these strained cells with the program dftd4 found no sharp step in D4."]}, "run_times": {"this_calculation": ["Our DFT code, r²SCAN+D4 relaxation in a fixed cell for the elastic constants, 3 runs (2 atoms, 7×7×7 k-mesh, 1 step): 2 to 4 s each on 4 vCPUs, summing to 9 s.", "dftd4, D4 dispersion coefficients under strain (2 atoms): 1 s on 4 vCPUs (AMD EPYC).", "Together these used 40 vCPU-seconds."]}}